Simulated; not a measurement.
{"formula": "Ag3Bi3SnS8", "space_group": "R-3m", "property": "infrared spectrum", "method": {"name": "r²SCAN, from the harmonic vibrations at Γ and the Born charges", "program": "dft", "known_error": "In our tests of r²SCAN on 200 measured infrared and Raman lines of 41 crystals, half of the frequencies were within 1.6% and nine in ten within 7%, soft ones worst, but no intensity was compared with a measurement."}, "notes": ["By symmetry, the optical modes are 3A1g + 4Eg, seen in Raman spectra alone; 7A2u + 10Eu, seen in infrared spectra alone; and 3A1u + A2g, seen in neither.", "Only a few kinds of bond are examined in naming a mode's motion, so it may also stretch others.", "The lines are at their harmonic, transverse frequencies. Stability away from Γ wasn't calculated. Intensities are areas, averaged over directions and for a mole of the formula as it's written. A relative one has the largest as 100, and is null where symmetry forbids the line. Brackets give the direction of the field that is absorbed. Only the main shares of the kinetic energy are given.", "The values leave out spin–orbit coupling.", "The remaining notes are on the crystal's structure and ground state.", "r²SCAN puts Cu's and Ag's filled d levels too high, so such a compound's gap is typically 0.6 to 1.1 eV too narrow, and can close.", "With spin–orbit coupling a gap in r²SCAN is usually too narrow, so it needn't be nearer the real one than the gap without."], "structure": {"cell": {"a": 7.962, "c": 19.09}, "sites": [["Ag", "9d", 0.5, 0, 0.5], ["Bi", "9e", 0.5, 0, 0], ["Sn", "3a", 0, 0, 0], ["S", "6c", 0, 0, 0.2481], ["S", "18h", 0.1522, 0.8478, 0.0801]], "relaxed_in": "r²SCAN", "starting_structure": "a calculated one from the Alexandria database"}, "values": {"infrared_active_lines": 17, "strongest_line_cm-1": 106, "its_intensity_km_per_mol": 5181, "total_intensity_km_per_mol": 10090, "highest_polar_longitudinal_frequency_cm-1": 268, "lines": [{"frequency_cm-1": 39, "symmetry": "A1u", "relative_intensity": null, "raman_active": false, "kinetic_energy": "Ag 60%, Bi 39%"}, {"frequency_cm-1": 42, "symmetry": "Eu (⊥ c)", "relative_intensity": 2, "raman_active": false, "kinetic_energy": "Bi 53%, Ag 40%"}, {"frequency_cm-1": 48, "symmetry": "A1u", "relative_intensity": null, "raman_active": false, "kinetic_energy": "Bi 61%, Ag 37%"}, {"frequency_cm-1": 57, "symmetry": "Eu (⊥ c)", "relative_intensity": 0, "raman_active": false, "kinetic_energy": "Ag 69%, Bi 21%"}, {"frequency_cm-1": 59, "symmetry": "A2u (∥ c)", "relative_intensity": 0, "raman_active": false, "kinetic_energy": "Ag 52%, Sn 25%"}, {"frequency_cm-1": 60, "symmetry": "Eu (⊥ c)", "relative_intensity": 4, "raman_active": false, "kinetic_energy": "Ag 46%, Bi 44%"}, {"frequency_cm-1": 65, "symmetry": "Eu (⊥ c)", "relative_intensity": 15, "raman_active": false, "kinetic_energy": "Bi 55%, Ag 19%, Sn 16%"}, {"frequency_cm-1": 67, "symmetry": "Eu (⊥ c)", "relative_intensity": 2, "raman_active": false, "kinetic_energy": "Ag 68%, Bi 26%"}, {"frequency_cm-1": 77, "symmetry": "A2u (∥ c)", "relative_intensity": 0, "raman_active": false, "kinetic_energy": "Bi 42%, Ag 39%, Sn 17%"}, {"frequency_cm-1": 91, "symmetry": "A2u (∥ c)", "relative_intensity": 3, "raman_active": false, "kinetic_energy": "Ag 57%, Sn 20%", "motion": "stretches Ag–S"}, {"frequency_cm-1": 106, "symmetry": "Eu (⊥ c)", "relative_intensity": 100, "raman_active": false, "kinetic_energy": "S 48%, Bi 32%, Ag 21%"}, {"frequency_cm-1": 112, "symmetry": "A2u (∥ c)", "relative_intensity": 0, "raman_active": false, "kinetic_energy": "Bi 55%, Ag 28%, S 15%"}, {"frequency_cm-1": 129, "symmetry": "Eu (⊥ c)", "relative_intensity": 37, "raman_active": false, "kinetic_energy": "S 51%, Sn 30%", "motion": "stretches Ag–S"}, {"frequency_cm-1": 145, "symmetry": "A1u", "relative_intensity": null, "raman_active": false, "kinetic_energy": "S 97%", "motion": "stretches Ag–S"}, {"frequency_cm-1": 156, "symmetry": "Eu (⊥ c)", "relative_intensity": 4, "raman_active": false, "kinetic_energy": "S 85%", "motion": "stretches Ag–S"}, {"frequency_cm-1": 192, "symmetry": "A2g", "relative_intensity": null, "raman_active": false, "kinetic_energy": "S 100%", "motion": "stretches Ag–S"}, {"frequency_cm-1": 193, "symmetry": "Eg", "relative_intensity": null, "raman_active": true, "kinetic_energy": "S 100%", "motion": "stretches Ag–S"}, {"frequency_cm-1": 194, "symmetry": "Eu (⊥ c)", "relative_intensity": 5, "raman_active": false, "kinetic_energy": "S 85%", "motion": "stretches Ag–S"}, {"frequency_cm-1": 195, "symmetry": "Eg", "relative_intensity": null, "raman_active": true, "kinetic_energy": "S 100%", "motion": "stretches Sn–S"}, {"frequency_cm-1": 199, "symmetry": "A1g", "relative_intensity": null, "raman_active": true, "kinetic_energy": "S 100%", "motion": "stretches Ag–S"}, {"frequency_cm-1": 202, "symmetry": "A2u (∥ c)", "relative_intensity": 11, "raman_active": false, "kinetic_energy": "S 77%, Bi 23%"}, {"frequency_cm-1": 207, "symmetry": "Eg", "relative_intensity": null, "raman_active": true, "kinetic_energy": "S 100%", "motion": "stretches Ag–S"}, {"frequency_cm-1": 228, "symmetry": "A2u (∥ c)", "relative_intensity": 0, "raman_active": false, "kinetic_energy": "S 94%", "motion": "stretches Sn–S"}, {"frequency_cm-1": 246, "symmetry": "A2u (∥ c)", "relative_intensity": 9, "raman_active": false, "kinetic_energy": "S 68%, Sn 23%"}, {"frequency_cm-1": 250, "symmetry": "Eu (⊥ c)", "relative_intensity": 1, "raman_active": false, "kinetic_energy": "S 80%, Sn 17%", "motion": "stretches Sn–S"}, {"frequency_cm-1": 260, "symmetry": "A1g", "relative_intensity": null, "raman_active": true, "kinetic_energy": "S 100%", "motion": "stretches Sn–S"}, {"frequency_cm-1": 267, "symmetry": "Eg", "relative_intensity": null, "raman_active": true, "kinetic_energy": "S 100%", "motion": "stretches Ag–S"}, {"frequency_cm-1": 269, "symmetry": "A1g", "relative_intensity": null, "raman_active": true, "kinetic_energy": "S 100%", "motion": "stretches Ag–S"}]}, "ground_state": {"method": "r²SCAN", "program": "dft", "energy_above_hull_meV_per_atom": 8, "magnetic_order": "none"}, "notes_on_the_results": {"notes": ["The Born charges, as means over directions and each element's atoms, are 1.76 for Ag, 5.29 for Bi, 3.94 for Sn and −3.14 for S. A line's dipole needn't follow from the mean Born charges, since their principal values run from 2.62 to 7.01 for Bi, from 1.72 to 5.06 for Sn and from −4.04 to −1.35 for S."]}, "run_times": {"this_property": ["r²SCAN DFPT Γ-point phonons, permittivity and Born charges with their ground state (15 atoms, 4×4×4 k-mesh, further k-points of its own for the field's response): 3.3 min on 16 vCPUs (Intel Xeon)."]}}